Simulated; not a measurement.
{"formula": "Sc8In", "space_group": "I4/mmm", "property": "relaxed structure and formation energy", "method": {"name": "r²SCAN", "program": "dft", "known_error": "On alloys and other crystals with few anions or none in our tests, it missed measured formation enthalpies by 0.05 eV per atom and volumes by 1.5% on average. Its competing phases and elements may have used any of our builds. Put on one zero, their energies agreed within 0.13 meV per atom in nine of ten, but about one magnetic run in fifty ended in another state."}, "notes": ["A learned potential took the relaxation's first steps, and DFT finished it. No distortion of lower symmetry was looked for, except any that an order of spins or orbitals brings, so the crystal may be unstable against one.", "The hull is built from a list of measured and predicted phases of these elements, in the same method. Most of those were relaxed by a learned potential and then loosely by DFT, which in a few left the potential's cell as it was.", "In our tests the cohesive energies of 22 transition metals missed by 0.4 eV per atom on average, and a compound carries its elements' errors in proportion.", "The states at the Fermi level are averaged over about 0.1 eV.", "A label such as Sc1 counts that element's sites, in the structure's order.", "The formation energy is relative to hcp Sc (ferromagnetic in r²SCAN, unlike the real metal; the moments lower that metal by about 40 meV per Sc atom) and tetragonal In.", "Our list of phases has no other structure of this formula, so none was compared."], "caution": "Some of these results are doubtful; see the notes after them.", "structure": {"cell": {"a": 9.921, "c": 4.461}, "sites": [["Sc", "8h", 0.338, 0.338, 0], ["Sc", "8i", 0.3333, 0, 0], ["In", "2a", 0, 0, 0]], "relaxed_in": "r²SCAN", "before_relaxation": {"source": "a calculated one from the Alexandria database", "space_group": "I4/mmm", "cell": {"a": 9.766, "c": 4.532}, "sites": [["Sc", "8h", 0.3365, 0.3365, 0], ["Sc", "8i", 0.3352, 0, 0], ["In", "2a", 0, 0, 0]]}}, "values": {"formation_energy_eV_per_atom": -0.096, "energy_above_hull_meV_per_atom": 73, "cohesive_energy_eV_per_atom": 3.94, "band_gap_eV": 0.0, "states_at_fermi_level_per_eV_per_atom": 1.04, "unenhanced_sommerfeld_coefficient_mJ_per_K2_per_mol_of_atoms": 2.46, "density_g_per_cm3": 3.59, "volume_Å3_per_atom": 24.39, "magnetic_order": "antiferromagnetic", "kind_of_order_is_decided_in_this_method": false, "net_moment_μB_per_formula_unit": 0.0, "dimensions_of_bonding": 3, "is_polar": false, "nearest_neighbours_Å": {"Sc–In": 3.18, "Sc–Sc": 3.21}, "neighbours": {"Sc1": "2 In at 3.18 Å and 10 Sc at 3.21 to 3.35 Å [cuboctahedron]", "Sc2": "11 Sc (8 at 3.23, 1 at 3.31 and 2 at 3.35 Å) and 1 In at 3.31 Å [cuboctahedron]", "In": "12 Sc (8 at 3.18 and 4 at 3.31 Å) [cuboctahedron]"}, "lowest_mixture_of_other_formulas": [{"formula": "Sc", "share_of_atoms": 0.556}, {"formula": "Sc3In", "space_group": "P6_3/mmc", "share_of_atoms": 0.444, "formation_energy_eV_per_atom": -0.382, "structure_is_from": "the Materials Project"}], "energy_above_that_mixture_meV_per_atom": 73}, "notes_on_the_results": {"notes": ["The relaxed crystal is itself among the listed phases, one from Alexandria.", "The magnetic order is undecided, since the lowest states are too close to rank with confidence. DFT often gives a metal weak moments that the real one lacks, so this one's may not be real.", "In its magnetic order, a distortion shifts atoms by up to 0.03 Å, which is averaged out in the structure that is given."]}, "run_times": {"relaxation_and_ground_state": ["The learned potential PET-MAD, first guess at the structure, which DFT may not use (9 atoms): 11 s on 4 vCPUs (Intel Xeon).", "r²SCAN single point, 18 runs (9 atoms): from 10 s (45 k-points, spin-polarised) to 1.8 min (192 k-points, spin-polarised, light settings) on 4 vCPUs (AMD EPYC), summing to 18 min.", "r²SCAN single point, 15 runs (spin-polarised): from 12 s (18 atoms, 96 k-points, light settings) to 83 s (36 atoms, 160 k-points) on 16 vCPUs, summing to 8.0 min.", "r²SCAN relaxation, 3 runs (spin-polarised): from 16 s (18 atoms, 90 k-points, 4 steps) to 72 s (36 atoms, 54 k-points, 5 steps) on 16 vCPUs (AMD EPYC), summing to 2.0 min.", "r²SCAN single point, 4 runs (9 atoms, 192 k-points, spin-polarised, light settings): 81 s to 2.6 min each on 16 vCPUs (AMD EPYC), summing to 7.8 min.", "r²SCAN single point (9 atoms, 192 k-points, spin-polarised, light settings): 5.0 min on 4 vCPUs (AMD EPYC).", "r²SCAN single point with band energies (36 atoms, 160 k-points, bands at 54 k-points, spin-polarised): 2.6 min on 16 vCPUs (AMD EPYC).", "Together these used 7.0 vCPU-hours."]}}